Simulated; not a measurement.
{"formula": "Rb3Li2VF8", "space_group": "P-3m1", "property": "refractive index and optical absorption", "method": {"name": "r²SCAN+U by independent particles, moved to HSE06's gap, without excitons, local fields, phonons or spin–orbit coupling", "program": "dft", "known_error": "We have no test on magnets, and in our tests on 54 other crystals with direct gaps over 1.2 eV, it missed the refractive index measured below the gap by 3% on average."}, "notes": ["In a magnet one shift for all transitions is crude, and those within an ion's own shell, which colour many such crystals, are missing.", "The onsets share the error of HSE06's gap. In our tests on 44 magnetic insulators of 3d metals, HSE06 missed the measured gap, mostly an edge of absorption, by 0.7 eV on average, and was usually too wide.", "The remaining notes are on the crystal's structure and ground state.", "In our tests on five chlorides and bromides, the gap in r²SCAN with a U was up to 1.5 eV too narrow. We have tested no fluoride, whose gap may be several eV too narrow.", "r²SCAN+U can choose the wrong magnetic order, or give one to a crystal that really has none."], "caution": "Some of these results are doubtful; see the notes after them.", "structure": {"cell": {"a": 5.725, "c": 7.765}, "sites": [["Rb", "1a", 0, 0, 0], ["Rb", "2d", "1/3", "2/3", 0.2991], ["Li", "2d", "1/3", "2/3", 0.7441], ["V", "1b", 0, 0, 0.5], ["F", "2d", "1/3", "2/3", 0.9657], ["F", "6i", 0.1596, 0.8404, 0.6455]], "relaxed_in": "r²SCAN+U (U = 1 eV on V)", "starting_structure": "a calculated one from the Alexandria database"}, "values": {"refractive_index_at_long_wavelengths": 1.44, "electronic_permittivity": 2.06, "refractive_index_at_589_nm": 1.44, "birefringence_at_long_wavelengths": 0.0, "birefringence_at_589_nm": 0.001, "abbe_number": 86, "onset_of_direct_absorption_at_1_per_μm_eV": 5.79, "onset_above_band_gap_eV": 2.14, "onset_of_direct_absorption_at_10_per_μm_eV": 7.69, "direct_absorption_at_589_nm_per_μm": 0, "efficiency_of_an_ideal_solar_cell_0.5_μm_thick_by_direct_absorption_percent": 0.1}, "ground_state": {"method": "r²SCAN+U", "program": "dft", "energy_above_hull_meV_per_atom": 53, "magnetic_order": "ferromagnetic", "kind_of_order_is_decided_in_this_method": false}, "notes_on_the_results": {"notes": ["Every transition is moved up by 1.84 eV, which makes the least direct gap 3.72 eV, as in HSE06. The band gap in HSE06 is 3.65 eV, and without phonons nothing is absorbed between the two.", "The transition across r²SCAN+U's least direct gap, at L, is forbidden or nearly so: its Kane energy 2|p|²/m is under 0.01 eV. No transition at that point up to 3.0 eV higher has a mean Kane energy of 1 eV.", "Direct absorption that is under 1 per μm, but can still matter in a thick piece, begins at the least direct gap of 3.72 eV.", "Some polarisation reaches 1 per μm at 3.79 eV, but from 3.81 to 5.74 eV none does, and only at 5.82 eV do they all. By axis, it is first reached at 3.79 eV across c and 5.75 eV along c. In between, the strongest absorption falls back to 0.00 per μm, at 3.98 eV.", "Up to 11 eV, the mean ε₂, smoothed by 0.1 eV, has peaks of 0.67 at 7.8 eV, 0.72 at 9.0 eV and 1.5 at 10.2 eV.", "A weaker band lies below the main absorption, and the onset at 1 per μm may be either's.", "The remaining notes are on the crystal's structure and ground state.", "The magnetic order is undecided, since the lowest states are too close to rank with confidence.", "The gap depends on the order: in r²SCAN+U and on the same k-points, another state, with opposed spins and no net moment, has a gap that is 0.06 eV wider."]}, "run_times": {"this_property": ["HSE06 single point with band energies (14 atoms, 36 k-points, bands at 3 k-points, spin-polarised): 17 s on 16 vCPUs (AMD EPYC).", "r²SCAN+U single point with independent-particle optics (14 atoms, 240 k-points, 103 bands, k·p interpolation between the k-points, spin-polarised): 18 s on 16 vCPUs (Intel Xeon).", "r²SCAN+U single point with independent-particle optics (14 atoms, 240 k-points, 1 k-point for the optics, 27 empty bands, spin-polarised): 26 s on 16 vCPUs (Intel Xeon).", "Together these used 16 vCPU-minutes."]}}